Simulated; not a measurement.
{"formula": "KPdSb2", "space_group": "R3m", "property": "Mössbauer parameters", "of": {"nucleus": "121Sb"}, "method": {"name": "r²SCAN+rVV10", "program": "dft", "known_error": "In our tests its isomer shifts missed 16 measured ones by 0.5 mm/s on average, and its quadrupole couplings missed 83 measured ones of various elements, three of them Sb's, by 10% in the median."}, "notes": ["The parameters are for atoms at rest. Velocities are for the γ ray of 37.13 keV. The coupling is eQVzz, for the ground level's tabulated quadrupole moment Q of −543 mb (Stone, IAEA, INDC(NDS)-0833, 2021). A site's number counts its element's sites in the structure's order.", "The isomer shift is against InSb, from the density at the nucleus by a straight line that is fitted to the measured shifts of 16 sites. In our tests that line put InSb itself at +0.47 mm/s, and not at zero. How well it ranks similar crystals hasn't been tested.", "Spin–orbit coupling is left out, which can move the gradients at and beside Sb. In our tests it moved some heavy elements' by next to nothing, and Bi's in Bi₂Se₃ by over half."], "values": {"sites": {"Sb1": {"isomer_shift_mm_per_s": -0.46, "quadrupole_coupling_mm_per_s": -0.66, "Vzz_1e21_V_per_m2": 1.51, "asymmetry": 0, "Vzz_axis": "along c"}, "Sb2": {"isomer_shift_mm_per_s": -0.64, "quadrupole_coupling_mm_per_s": -0.49, "Vzz_1e21_V_per_m2": 1.12, "asymmetry": 0, "Vzz_axis": "along c"}}, "mean_isomer_shift_mm_per_s": -0.55}, "structure": {"cell": {"a": 4.252, "c": 21.926}, "sites": [["K", "3a", 0, 0, 0], ["Pd", "3a", 0, 0, 0.1707], ["Sb", "3a", 0, 0, 0.554], ["Sb", "3a", 0, 0, 0.7854]], "relaxed_in": "r²SCAN+rVV10", "starting_structure": "a calculated one from the Alexandria database"}, "ground_state": {"method": "r²SCAN+rVV10", "program": "dft", "energy_above_hull_meV_per_atom": 51, "magnetic_order": "none"}, "notes_on_the_results": {"notes": ["By Löwdin's projections, Sb1's valence shell holds 1.72 s and 3.57 p electrons, of which the p orbital along the axis of Vzz holds 1.20 electrons, and the two across it 1.18 each on average; Sb2's valence shell holds 1.73 s and 3.55 p electrons, of which the p orbital along the axis of Vzz holds 1.21 electrons, and the two across it 1.17 each on average. These counts move charge from anions to cations, so they compare only between sites with like neighbours, and to about 0.03 electron. In our tests an imbalance of under 0.2 electron followed the gradient poorly. In a few test crystals an s electron was worth about −19 mm/s of shift, and a p electron +1."]}, "run_times": {"this_property": ["r²SCAN+rVV10 single point with electric field gradients, 2 runs (4 atoms): 11 s (4,000 k-points) and 31 s (8,788 k-points) on 16 vCPUs (Intel Xeon).", "r²SCAN+rVV10 single point (4 atoms, 2,048 k-points): 17 s on 4 vCPUs (AMD EPYC).", "Together these used 12 vCPU-minutes."]}}